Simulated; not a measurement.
{"formula": "Ba3V2O8", "space_group": "R-3m", "property": "a calculation that gave no result", "of": "the paramagnet's gap, local moments and mass enhancement, from its d electrons' repulsion", "method": {"name": "DFT+DMFT, starting from the crystal as relaxed in r²SCAN", "program": "Quantum ESPRESSO 7.5", "settings": {"double_counting": "following", "bands": "pbesol", "kelvin": 600, "anion_u": true}, "in_general": "Dynamical mean-field theory solves open d shells' density–density repulsion by quantum Monte Carlo, without magnetic order, spin–orbit coupling or correlations between atoms. It starts from DFT, with a fixed U lowering anions' p levels. U is from linear response (±0.5 eV), and J 70% of the atom's. Gaps are mostly within 1 eV of measurement (Fe₂O₃'s is nearly doubled), γ within about threefold. Some Mott insulators stay metallic. This calculation starts from PBEsol's bands. In our tests its gaps on r²SCAN's and PBEsol's bands differed by up to about 0.8 eV, either way. On r²SCAN's its γ was lower in 9 of 10 metals, typically by 15%, and so further below measurement in 8. On r²SCAN's bands over a third of the high-spin oxides of Mn, Fe and Co didn't settle, and so got no values. On PBEsol's, the fluoride MnF₂'s gap is 2 to 4 eV too narrow. Quantum ESPRESSO gives the bands and U. TRIQS gives the orbitals and lattice sums, and w2dynamics the Monte Carlo, which TRIQS repeats. Our own scripts run the loop, fit the self-energy, and derive gaps, masses and γ."}, "notes": ["Its times may leave out other runs that it had begun."], "structure": {"cell": {"a": 5.79, "c": 21.344}, "sites": [["Ba", "3a", 0, 0, 0], ["Ba", "6c", 0, 0, 0.2051], ["V", "6c", 0, 0, 0.4072], ["O", "6c", 0, 0, 0.3276], ["O", "18h", 0.161, 0.839, 0.5657]], "relaxed_in": "r²SCAN", "starting_structure": "a measured one from the Crystallography Open Database"}, "notes_on_the_results": {"notes": ["In PBEsol without spin, the d shell of V has under 0.25 states in the nearest 1.5 eV of the filled bands or of the empty ones. That is this method's cut-off, so it finds no open shell to correlate."]}, "run_times": {"this_calculation": ["Quantum ESPRESSO, PBEsol ground state with its orbital projections (13 atoms): 31 s on 16 vCPUs (Intel Xeon)."]}}